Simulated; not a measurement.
{"formula": "Ba2TiSe5", "space_group": "P2_1/c", "property": "band gap under pressure", "method": {"name": "r²SCAN+rVV10, from cells of slightly less and more volume with the shape and atoms relaxed, at 0 K", "program": "dft", "known_error": "In our tests of r²SCAN on nine mostly stiff crystals without moments, the gap's dE/d ln V was on average 1.0 eV from the measured one and its dE/dP 7 meV per GPa, though a soft crystal's error per GPa can be many times that."}, "notes": ["The remaining notes are on the crystal's structure and ground state.", "The gap in r²SCAN+rVV10 is typically 20 to 30% too narrow, by our tests."], "caution": "Some of these results are doubtful; see the notes after them.", "values": {"gap_slope_with_pressure_meV_per_GPa": -25.6, "gap_slope_with_log_volume_eV": 0.99, "least_direct_gap_slope_with_log_volume_eV": 1.06, "hydrostatic_bulk_modulus_GPa": 38.8}, "structure": {"cell": {"a": 8.889, "b": 8.906, "c": 12.683, "beta": 113.83}, "sites": [["Ba", "4e", 0.0413, 0.1615, 0.3469], ["Ba", "4e", 0.4368, 0.1301, 0.1706], ["Ti", "4e", 0.2843, 0.7059, 0.9767], ["Se", "4e", 0.0223, 0.2211, 0.0894], ["Se", "4e", 0.173, 0.5283, 0.4138], ["Se", "4e", 0.26, 0.5016, 0.0966], ["Se", "4e", 0.277, 0.6095, 0.8013], ["Se", "4e", 0.4417, 0.2009, 0.9082]], "relaxed_in": "r²SCAN+rVV10", "starting_structure": "a guess, made by putting other elements into another crystal's structure, and relaxing or resizing it with learned potentials"}, "ground_state": {"method": "r²SCAN+rVV10", "program": "dft", "energy_above_hull_meV_per_atom": 0, "band_gap_eV": 1.71, "magnetic_order": "none"}, "notes_on_the_results": {"notes": ["With 2% less and more volume (steps of 0.02 in ln V), and the shape and atoms relaxed, the pressure changes by +0.82 and −0.73 GPa, which is a bulk modulus of 38.8 GPa. Each 1% of volume changes a by 0.32%, b by 0.40% and c by 0.28%, and the angles too.", "The r²SCAN+rVV10 gap changes by −21 meV when squeezed and by +19 meV when stretched, so dE/d ln V is 0.99 eV and dE/dP is −25.6 meV per GPa.", "The least direct gap changes by −22 meV when squeezed and by +20 meV when stretched, so its dE/d ln V is 1.06 eV and its dE/dP is −27.3 meV per GPa.", "A slope of under 1 eV in the volume is within the method's error, so even its sign is unsure."]}, "run_times": {"this_property": ["r²SCAN+rVV10 relaxation in a fixed cell, 7 runs (32 atoms, 48 k-points): from 58 s (1 step) to 3.1 min (5 steps) on 16 vCPUs (Intel Xeon), summing to 14 min.", "r²SCAN+rVV10 single point with band energies, 3 runs (32 atoms, 12 k-points, bands at 26 k-points): 33 to 64 s each on 16 vCPUs (Intel Xeon), summing to 2.6 min.", "Together these used 4.4 vCPU-hours."]}}